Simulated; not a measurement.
{"formula": "La3GaBr3", "space_group": "Pm-3m", "property": "plasma frequency and Fermi velocity", "method": {"name": "r²SCAN+rVV10", "program": "The DFT code and BoltzTraP2 26.3.1", "known_error": "In our tests on 28 metals, its plasma frequencies missed the measured ones by 13% in the median and were mostly too high, most of all in the magnets Fe and FeSn, at 1.7 and 2.6 times the measured."}, "notes": ["BoltzTraP2 interpolated the bands from 56 irreducible k-points. The sums over the Fermi surface are at 300 K, without spin–orbit coupling. The plasma frequency is Drude's, unscreened. All electrons are taken to have one mean free path λ, which isn't calculated. Correlations that make electrons heavier are left out."], "structure": {"cell": {"a": 6.107}, "sites": [["La", "3c", 0, 0.5, 0.5], ["Ga", "1b", 0.5, 0.5, 0.5], ["Br", "3d", 0.5, 0, 0]], "relaxed_in": "r²SCAN+rVV10", "starting_structure": "a measured one from the Crystallography Open Database"}, "values": {"plasma_frequency_eV": 2.47, "rms_fermi_velocity_1e5_m_per_s": 5.68, "resistivity_times_mean_free_path_1e-16_ohm_m2": 46.0}, "ground_state": {"method": "r²SCAN+rVV10", "program": "dft", "energy_above_hull_meV_per_atom": 0, "magnetic_order": "none"}, "notes_on_the_results": {"notes": ["On their own k-mesh, these sums have 0.24 states per eV and atom at the Fermi level."]}, "run_times": {"this_property": ["r²SCAN+rVV10 single point with band energies, 2 runs (7 atoms, 256 k-points): 11 s (bands at 28 k-points) and 13 s (bands at 56 k-points) on 4 vCPUs (AMD EPYC).", "r²SCAN+rVV10 single point with band energies (7 atoms, 256 k-points, bands at 320 k-points): 16 s on 16 vCPUs (AMD EPYC).", "BoltzTraP2, band interpolation and Boltzmann transport, 2 runs (7 atoms): 2 s (3 bands, 28 irreducible k-points) and 2 s (4 bands, 56 irreducible k-points) on 4 vCPUs (AMD EPYC).", "Together these used 6.1 vCPU-minutes."]}}